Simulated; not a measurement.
{"formula": "Sr4Pd3Ag", "space_group": "Pmm2", "property": "orbital make-up of the electronic states", "method": {"name": "r²SCAN, with Löwdin's projections of the states", "program": "our DFT code", "known_error": "In our tests on 61 crystals, our DFT code and VASP agreed within 0.05 eV on a centre and 1 point on a share nine times in ten, but another choice of orbitals often changes a share by 10 to 60% of itself, and typically moves a centre by 0.1 eV, or by 0.3 for an early metal's d and 0.7 for a metal's p."}, "notes": ["Our DFT code projects the states on free atoms' orbitals, made orthogonal by Löwdin's method, and our own script averages over energy, so counts and shares are approximate.", "A shell's centre is the mean energy of the middle 80% of its filled states, over all its element's atoms, and its marks are the means around their 10% and 90% points. Its count includes its share of the bonds, so a formally empty shell has one too.", "Energies are from the Fermi level, and states are counted down to −12 eV. A shell may have gaps between its marks, so its centre is a mean and needn't be a level. Weight in a distant band can pull a mark far out, and the centre too.", "Densities of states are of both spins, and are converged to about 5%, except beside narrow peaks and in dips. Those at the Fermi level are averaged over about 0.1 eV, so beside a steep edge they take in its tail.", "The empty d shell of Sr is projected on for the shares, and not for the counts.", "The d shell of Sr is wide enough to take in part of the neighbours' states, so its weight at the Fermi level can be too high."], "caution": "Some of these results are doubtful; see the notes after them.", "structure": {"cell": {"a": 4.272, "b": 4.585, "c": 11.514}, "sites": [["Sr", "1a", 0, 0, 0], ["Sr", "1b", 0, 0.5, 0.2912], ["Sr", "1c", 0.5, 0, 0.5072], ["Sr", "1d", 0.5, 0.5, 0.772], ["Pd", "1a", 0, 0, 0.7148], ["Pd", "1b", 0, 0.5, 0.5699], ["Pd", "1c", 0.5, 0, 0.2142], ["Ag", "1d", 0.5, 0.5, 0.0758]], "relaxed_in": "r²SCAN", "starting_structure": "a calculated one from the Alexandria database"}, "values": {"filled_shells": {"Pd 4d": {"electrons_per_atom": 9.7, "centre_eV": -2.56, "lower_mark_eV": -3.3, "upper_mark_eV": -1.7}, "Ag 4d": {"electrons_per_atom": 9.9, "centre_eV": -5.24, "lower_mark_eV": -5.4, "upper_mark_eV": -4.8}}, "states_at_the_fermi_level_per_eV_per_atom": 0.35, "mean_states_per_eV_per_atom_in_ranges_from_the_fermi_level": {"−1.5 to 0 eV": 0.41, "−0.3 to 0 eV": 0.28, "0 to 0.3 eV": 0.46, "0 to 1.5 eV": 0.61}, "shares_at_the_fermi_level_percent": {"Sr 4d": 50, "Pd 4d": 8, "Ag 4d": 1, "the rest": 41}, "states_at_the_fermi_level_per_eV_per_atom_of_its_element": {"Sr 4d": 0.35, "Pd 4d": 0.074, "Ag 4d": 0.018}}, "ground_state": {"method": "r²SCAN", "program": "our DFT code", "energy_above_hull_meV_per_atom": 0, "magnetic_order": "none"}, "notes_on_the_results": {"notes": ["Within 1.5 eV of the Fermi level the density of states, per eV and atom and averaged over about 0.1 eV, is highest (1.06) at the upper end of that range. Within 1.5 eV of the Fermi level it is lowest (0.17) at −0.50 eV.", "The rest of the states lies in shells that aren't named, such as most elements' outer s, or in no orbital, as between the atoms. At the Fermi level it is so large that the named shells are a poor description. Most metals' empty p shells aren't projected on, so their neighbours' counts and shares take in part of that weight."]}, "run_times": {"this_property": ["Our DFT code, r²SCAN single point with density of states, 2 runs (8 atoms, 192 k-points, 1,260-point k-mesh for the density of states): 53 to 65 s each on 16 vCPUs (AMD EPYC).", "Of these, the runs added for the analysis of the shells (methods run: r²SCAN) used 14 vCPU-minutes.", "Of these, the runs added for the analysis of the Fermi level (methods run: r²SCAN) used 17 vCPU-minutes.", "A calculation may also rest on runs that weren't added for it."]}}